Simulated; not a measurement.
{"formula": "AgGaO2", "space_group": "R-3m", "property": "the elastic constants, and the bulk, shear and Young's moduli", "method": {"name": "small strains, starting from the crystal as relaxed in vdW-DF2", "program": "VASP 6.6.1", "run_in": "vdW-DF2", "as_run": ["VASP strained the relaxed crystal, in vdW-DF2."], "in_general": "The cell is strained slightly along each independent direction, its atoms are relaxed, and the elastic constants are read from the stresses, in the ground state's own method and magnetic order. The moduli are Hill's means for a dense polycrystal at 0 K. They say how a perfect crystal gives at first, and nothing of when it yields or breaks. Our DFT code, VASP or ABINIT gives the forces and stresses, and our own scripts fit the constants to them. Outside our DFT code they also relax the atoms, and they correct VASP's stress for its cutoff."}, "notes": ["VASP strained the relaxed crystal, in vdW-DF2."], "caution": "Some of these results are doubtful; see the notes after them.", "values": {"bulk_modulus_in_GPa": 118, "shear_modulus_in_GPa": 43, "Young's_modulus_in_GPa": 116}, "structure": {"cell": {"a": 3.106, "c": 19.174}, "sites": [["Ag", "3a", 0, 0, 0], ["Ga", "3b", 0, 0, 0.5], ["O", "6c", 0, 0, 0.1133]], "relaxed_in": "vdW-DF2", "starting_structure": "a calculated one from the Open Quantum Materials Database"}, "notes_on_the_results": {"notes": ["Elastic constants in GPa (atoms relaxed under strains of about 1%, x along a and y in the plane of a and b): C₁₁ = 192, C₁₂ = 74.1, C₁₃ = 52.9, C₃₃ = 333, C₄₄ = 17.7, C₁₄ = 4.2.", "A polycrystal, by Hill's mean: bulk modulus 118 GPa, shear modulus 43.3 GPa, Young's modulus 116 GPa, Poisson's ratio 0.34. The crystal is so anisotropic that the mean is only a rough guide, since Reuss's and Voigt's bounds put the shear modulus between 31.7 and 54.8 GPa."]}, "run_times": {"this_calculation": ["The learned potential PET-OMat, finite-difference Hessian to precondition DFT's relaxation, 4 runs (4 atoms): 10 to 13 s each on 4 vCPUs (AMD EPYC), summing to 48 s.", "VASP, vdW-DF2 relaxation in a fixed cell for the elastic constants, 4 runs (4 atoms, 24×24×24 k-mesh, 3 steps): 96 min to 1.9 h each on 16 vCPUs (AMD EPYC), summing to 6.9 h.", "Together these used 111 vCPU-hours."]}}